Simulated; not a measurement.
{"formula": "Ca2YbSbBr3", "space_group": "P4/mmm", "property": "refractive index and optical absorption", "method": {"name": "r²SCAN+rVV10 by independent particles, moved to HSE06's gap, without excitons, local fields, phonons or spin–orbit coupling", "program": "dft", "known_error": "We have no test on compounds of ytterbium, and in our tests on 54 other crystals with direct gaps over 1.2 eV, it missed the refractive index measured below the gap by 3% on average."}, "notes": ["The onsets share the error of HSE06's gap. In our tests on two compounds of divalent ytterbium, HSE06's gap without spin–orbit coupling was 0.3 and 0.85 eV narrower than the measured one.", "HSE06 puts ytterbium's filled 4f levels too high, so a gap that starts from them is too narrow, and far too narrow with the coupling.", "The remaining notes are on the crystal's structure and ground state.", "r²SCAN binds trivalent Yb too weakly, by about 0.6 eV for each Yb atom beyond its usual error, and divalent YbCl₂ by 0.4, in our tests against measurement.", "r²SCAN puts ytterbium's filled 4f states too high, so the real gap may be much wider than r²SCAN's.", "With spin–orbit coupling a gap in r²SCAN+rVV10 is usually too narrow, so it needn't be nearer the real one than the gap without."], "caution": "Some of these results are doubtful; see the notes after them.", "values": {"refractive_index_at_long_wavelengths": 2.23, "electronic_permittivity": 4.99, "refractive_index_at_589_nm": 2.45, "refractive_index_at_589_nm_by_polarisation": {"across c": 2.36, "along c": 2.64}, "birefringence_at_long_wavelengths": 0.149, "birefringence_at_589_nm": 0.276, "abbe_number": null, "onset_of_direct_absorption_at_1_per_μm_eV": 1.85, "onset_above_band_gap_eV": 0.0, "onset_of_direct_absorption_at_10_per_μm_eV": 1.92, "direct_absorption_at_589_nm_per_μm": 16, "efficiency_of_an_ideal_solar_cell_0.5_μm_thick_by_direct_absorption_percent": 26.1}, "structure": {"cell": {"a": 6.04, "c": 6.047}, "sites": [["Ca", "2e", 0, 0.5, 0.5], ["Yb", "1a", 0, 0, 0], ["Sb", "1b", 0, 0, 0.5], ["Br", "1d", 0.5, 0.5, 0.5], ["Br", "2f", 0, 0.5, 0]], "relaxed_in": "r²SCAN+rVV10", "starting_structure": "a calculated one from the Open Quantum Materials Database"}, "ground_state": {"method": "r²SCAN+rVV10", "program": "dft", "energy_above_hull_meV_per_atom": 20, "magnetic_order": "none"}, "notes_on_the_results": {"notes": ["The shift to HSE06's gap, of 1.56 eV, is probably set by d or f levels. It would then be false for the other transitions, and this spectrum far from the real one.", "Every transition is moved up by 1.56 eV, which makes the least direct gap 1.85 eV, as in HSE06. That is also its band gap.", "The transition across r²SCAN+rVV10's least direct gap, at Γ, is weak: its Kane energy 2|p|²/m is 0.28 eV, as a mean over polarisations (0.20 across c and 0.45 along c). Several states lie at each end, and the Kane energy is summed over those at one end. The first transition at that point whose mean Kane energy is 1 eV or more lies 1.55 eV higher. But absorption is strong just above that gap, so the transition across the least direct gap doesn't describe the edge.", "Up to 9 eV, the mean ε₂, smoothed by 0.1 eV, has peaks of 3.5 at 2.1 eV, 4.9 at 6.6 eV, 4.1 at 7.5 eV and 4.6 at 8.2 eV.", "Light of 589 nm lies above the direct gap, so the index there is the real part of a complex one, which we haven't tested and which can change fast with the wavelength. The mean index doesn't rise from 656 nm to 486, where it is 2.94 and 2.01, so it has no Abbe number.", "The mean indices, the absorption, its onsets and the efficiency are from n and k averaged over the three principal polarisations, whose permittivities are the eigenvalues of the complex tensor. The electronic permittivity is the mean of those eigenvalues in the static limit, and so needn't be the mean index squared. At 589 nm the three polarisations have indices of 2.36, 2.36 and 2.64, and coefficients 4πk/λ of 12, 12 and 24 per μm. Where the polarisations differ much, a real film or powder can be far from their mean, depending on its grains' size and orientation.", "Sunlight (AM1.5G) offers 18.4 mA/cm² above the band gap of 1.85 eV, of which a film 500 nm thick on a mirror, with no reflection at its front, absorbs 18.3. With only the radiative loss of a perfect absorber with that gap, a film's efficiency would be 26.1%. That is as uncertain as the absorption near the edge.", "The shift exceeds the gap that it corrects, so the strength of the absorption near the edge is uncertain. If p, d or f levels of Sb form a band edge, spin–orbit coupling mixes them, which can brighten a weak or forbidden transition, though not one that parity forbids. r²SCAN+rVV10 misplaces the f levels of Yb, so the transitions from or to them are unreliable.", "Spin–orbit coupling, which is left out, narrows the least direct gap by 0.28 eV, and may move the onsets by as much."]}, "run_times": {"this_property": ["HSE06 single point with band energies (7 atoms, 5×5×5 k-mesh, bands at 7 k-points): 2.2 min on 16 vCPUs (Intel Xeon).", "r²SCAN+rVV10 single point with independent-particle optics (7 atoms, 128 k-points, 94 bands, k·p interpolation between the k-points): 2.0 min on 4 vCPUs (Intel Xeon).", "r²SCAN+rVV10 single point with independent-particle optics (7 atoms, 128 k-points, 1 k-point for the optics, 25 empty bands): 50 s on 4 vCPUs (Intel Xeon).", "Together these used 47 vCPU-minutes."]}}